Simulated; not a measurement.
{"formula": "ZrPtAl2", "space_group": "Cmcm", "property": "optical response and colour of a metal", "method": {"name": "r²SCAN", "program": "dft", "known_error": "In our tests on 21 metals, its reflectance near 633 nm missed the measured one by 4 percentage points in the median, but by 19 to 28 in copper, TiN and AuAl₂, and in an earlier test by 38 in VN."}, "notes": ["The spectrum is that of independent particles, without local fields or spin–orbit coupling. The free electrons' damping isn't calculated, but taken as 0.1 eV. The transitions between bands are smeared by 0.1 eV, and their lifetimes, which would smooth peaks and dips, are left out.", "A reflectance is a flat surface's at normal incidence, and the colour is that of its mirror reflection in daylight. They and ε are means over polarisations. The film is free-standing and has that mean ε, and the sunlight is AM1.5G. The sphere is far smaller than the wavelength, and a value for a range is a mean over photon energy.", "The lowest plasmon is taken as the first energy at which ε₁ rises through zero with an ε₂ under 2, or under 5 if that zero is sharp. The strongest peak of energy loss can lie far higher. Over 8 eV ε₁ often grazes zero, so the plasmon can be many eV wide, and another zero could have counted. Its energy hasn't been tested against measurement."], "structure": {"cell": {"a": 4.212, "b": 9.878, "c": 6.575}, "sites": [["Zr", "4c", 0, 0.0721, 0.25], ["Pt", "4c", 0, 0.7913, 0.25], ["Al", "8f", 0, 0.3666, 0.0497]], "relaxed_in": "r²SCAN", "starting_structure": "a calculated one from the Open Quantum Materials Database"}, "values": {"unscreened_plasma_energy_of_free_electrons_eV": 4.04, "least_unscreened_plasma_energy_over_polarisations_eV": 3.74, "polarisation_of_plasmon_and_onset": "along b", "lowest_plasmon_eV": 16.94, "interband_onset_eV": null, "reflectance_percent": {"450 nm": 49, "550 nm": 55, "633 nm": 55, "650 nm": 55}, "permittivity_at_633_nm": {"ε1": 2.9, "ε2": 24}, "interband_ε2": {"0.5 eV": 22, "0.75 eV": 21, "1 eV": 20, "1.25 eV": 28, "1.5 eV": 31, "2 eV": 24, "3 eV": 12, "5 eV": 11}, "colour_CIELAB": {"L*": 79, "a*": -1, "b*": 5, "C*": 5}, "sunlight_absorbed_by_an_opaque_piece_percent": 45, "daylight_through_a_10_nm_film_percent": 21, "width_of_hyperbolic_range_eV": 0.0, "absorption_of_a_small_sphere_in_water_um2_per_um3": {"400 to 700 nm": 15, "700 to 1350 nm": 4.5}, "mean_interband_ε2_from_800_to_2500_nm": 24}, "ground_state": {"method": "r²SCAN", "program": "dft", "energy_above_hull_meV_per_atom": 30, "magnetic_order": "none"}, "notes_on_the_results": {"notes": ["The free electrons' plasma energy is 4.04 eV (4.0 along a, 4.3 along b and 3.7 along c). The plasmon is given for light polarised along b, where the crystal conducts best. That polarisation's ε₁ first rises through zero at 0.92 eV, but with an ε₂ of 19 that is too damped to count as a plasmon. The lowest zero that is sharp, or has little loss, is the plasmon at 16.94 eV.", "Up to 8 eV, the mean ε₂ of the transitions between bands has a local peak of 31 at 1.4 eV. For light polarised along b, the ε₂ of the transitions between bands is already over 1 at 0.3 eV, the lowest energy that is looked at, so no onset is given. A clear window, in which it stays under 1 just above the plasmon, is looked for only where the plasmon lies under 5 eV.", "At 633 nm, depending on the polarisation, it reflects 53% along a, 57% along b and 55% along c, a contrast of 4 points.", "The absorption of a small sphere of it in water has no strong, clear peak between 0.5 and 5 eV, but rises to 43 μm² per μm³ by 5 eV. The sphere's plasmon needs ε₁ near −3.5 and a small ε₂.", "From 2.01 eV to 4.09 eV, ε₁ is negative for one polarisation and positive for another, and that is the widest of several such stretches. But to count as hyperbolic it has to be larger in size than ε₂ in both, and no such range is 0.05 eV wide. Within that stretch it comes nearest at 2.75 eV, where ε is 4.5 + 11i along a, −4.7 + 11i along b and −2.3 + 19i along c."]}, "run_times": {"this_property": ["r²SCAN single point with independent-particle optics (8 atoms, 480 k-points, 240-point k-mesh for the optics, 99 bands, k·p interpolation between the k-points): 73 s on 4 vCPUs (AMD EPYC)."]}}